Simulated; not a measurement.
{"formula": "CdPa4O10", "space_group": "I4/m", "property": "orbital make-up of the electronic states", "method": {"name": "r²SCAN, with Löwdin's projections of the states", "program": "our DFT code", "known_error": "In our tests on 61 crystals, our DFT code and VASP agreed within 0.05 eV on a centre and 1 point on a share nine times in ten, but another choice of orbitals often changes a share by 10 to 60% of itself, and typically moves a centre by 0.1 eV, or by 0.3 for an early metal's d and 0.7 for a metal's p."}, "notes": ["Our DFT code projects the states on free atoms' orbitals, made orthogonal by Löwdin's method, and our own script averages over energy, so counts and shares are approximate.", "A shell's centre is the mean energy of the middle 80% of its filled states, over all its element's atoms, and its marks are the means around their 10% and 90% points. Its count includes its share of the bonds, so a formally empty shell has one too.", "What a shell has below the lowest energy that is counted, as in the 2s bands of N, O and F, is left out, so its count can be short.", "In our tests against measurement (in arXiv:1505.05245 and arXiv:2007.11150), r²SCAN put the d states of Zn and Cd 1.6 to 3.2 eV too high.", "Energies are from the Fermi level, and states are counted down to −12 eV, or −17 for Cd 4d. A shell may have gaps between its marks, so its centre is a mean and needn't be a level. Weight in a distant band can pull a mark far out, and the centre too.", "In reality the 5f states of Pa are much changed by spin–orbit coupling and by correlation, which are left out, so their figures are only a rough guide.", "Densities of states are of both spins, and are converged to about 5%, except beside narrow peaks and in dips. Those at the Fermi level are averaged over about 0.1 eV, so beside a steep edge they take in its tail.", "The rest of the states lies in shells that aren't named, such as most elements' outer s, or in no orbital, as between the atoms. Most metals' empty p shells aren't projected on, so their neighbours' counts and shares take in part of that weight.", "The d shell of Pa is wide enough to take in part of the neighbours' states, so its weight in the filled states and at the Fermi level can be too high.", "The remaining notes are on the crystal's structure and ground state.", "Few compounds of Pa have been made, so a missing competing phase is likelier than usual.", "A partly filled 5f shell has several states in r²SCAN, and a calculation can end in one that is up to 0.1 eV per atom above the lowest, with another gap and another ranking of the magnetic orders.", "r²SCAN can give a metal moments that are too large, or that the real one lacks, and can choose the wrong order."], "caution": "The crystal's structure or ground state is in some doubt; see the notes after the results.", "values": {"filled_shells": {"Cd 4d": {"electrons_per_atom": 9.9, "centre_eV": -9.82, "lower_mark_eV": -9.9, "upper_mark_eV": -8.5}, "Pa 6d": {"electrons_per_atom": 1.4, "centre_eV": -6.76, "lower_mark_eV": -7.9, "upper_mark_eV": -5.0}, "Pa 5f": {"electrons_per_atom": 1.6, "centre_eV": -3.92, "lower_mark_eV": -6.7, "upper_mark_eV": -0.2}, "O 2p": {"electrons_per_atom": 4.7, "centre_eV": -5.67, "lower_mark_eV": -7.5, "upper_mark_eV": -4.2}}, "states_at_the_fermi_level_per_eV_per_atom": 0.36, "mean_states_per_eV_per_atom_in_ranges_from_the_fermi_level": {"−1.5 to 0 eV": 0.09, "−0.3 to 0 eV": 0.35, "0 to 0.3 eV": 0.69, "0 to 1.5 eV": 1.9}, "shares_at_the_fermi_level_percent": {"Pa 5f": 92, "Pa 6d": 3, "O 2p": 3, "the rest": 2}, "states_at_the_fermi_level_per_eV_per_atom_of_its_element": {"Cd 4d": 0.001, "Pa 6d": 0.044, "Pa 5f": 1.24, "O 2p": 0.017}}, "structure": {"cell": {"a": 8.569, "c": 5.421}, "sites": [["Cd", "2a", 0, 0, 0], ["Pa", "8h", 0.203, 0.3988, 0], ["O", "4d", 0, 0.5, 0.25], ["O", "16i", 0.1016, 0.2081, 0.2574]], "relaxed_in": "r²SCAN", "starting_structure": "a calculated one from the Alexandria database"}, "ground_state": {"method": "r²SCAN", "program": "our DFT code", "energy_above_hull_meV_per_atom": 36, "magnetic_order": "ferromagnetic"}, "notes_on_the_results": {"notes": ["Within 1.5 eV of the Fermi level the density of states, per eV and atom and averaged over about 0.1 eV, is highest (2.99) at +0.95 eV. It stays above half of that from +0.38 to +1.48 eV. Unaveraged, it is under 0.002, as in a gap or a very light band, from about −3.64 to −0.39 eV.", "The remaining notes are on the crystal's structure and ground state.", "The ground state's moments on protactinium are the spins alone, without the orbital moments that spin–orbit coupling brings. The real moments on protactinium, and their order, may be quite different, or they may vanish.", "r²SCAN puts the filled 5f levels of protactinium too high and the empty ones too low, which can close a gap, and then makes its magnetic order unreliable. Such salts are usually insulators, so the real crystal may well have a gap.", "Spin–orbit coupling takes the ground state's density of states at the Fermi level from 0.36 to 0.47 per eV per atom.", "Spin–orbit coupling takes the ground state's largest spin moment from 0.40 to 0.26 μB."]}, "run_times": {"this_property": ["Our DFT code, r²SCAN single point with density of states (15 atoms, 8×8×8 k-mesh, 14×14×14 k-mesh for the density of states, spin-polarised): 91 s on 16 vCPUs (Intel Xeon)."]}}